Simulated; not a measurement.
{"formula": "Mg30ZnNiO32", "space_group": "P4/mmm", "property": "electric field gradients and quadrupole couplings", "method": {"name": "r²SCAN+U (U = 2.4 eV on Ni)", "program": "our DFT code", "known_error": "In our tests on 74 crystals, none a known magnet or with a U, 83 quadrupole couplings lay typically 10% from the measured ones, but small ones can be far off, and in four salts with nearly degenerate d orbitals Fe's Mössbauer splittings were mostly 1.6 to 3 times too large."}, "notes": ["The gradients are for atoms at rest. Vzz is the tensor's principal value of largest size. A coupling is the size of eQVzz/h, for the isotope's tabulated quadrupole moment Q (Stone, IAEA, INDC(NDS)-0833, 2021). A site's number counts its element's sites in the structure's order.", "The gradient at Ni is less sure than the known error says. In our repeats of gradients over 0.3 × 10²¹ V/m² that passed our other checks, our DFT code's and VASP's sizes differed by over a quarter at 17 of 48 sites of Ni and 12 of 44 of Ir, against 4% of all others.", "The gradients are those of the magnetic state, whose order, uneven filling of the orbitals or slight distortion can give a site a gradient or an asymmetry that the structure's symmetry forbids. Where it makes a site's atoms differ, the largest is given. An NQR line leaves out the hyperfine field of that order, which would split it.", "The remaining notes are on the crystal's structure and ground state.", "In our tests on oxides of divalent Mn or Ni, the gap in r²SCAN with a U was mostly too narrow, by up to 1.8 eV.", "r²SCAN+U can choose the wrong magnetic order, or give one to a crystal that really has none."], "caution": "Some of these results are doubtful; see the notes after them.", "values": {"sites": {"Mg1": {"Vzz_1e21_V_per_m2": -0.141, "asymmetry": 0.0, "isotope": "25Mg", "quadrupole_coupling_size_MHz": 0.677, "highest_NQR_line_MHz": 0.203}, "Mg2": {"Vzz_1e21_V_per_m2": 0.129, "asymmetry": 0.0, "isotope": "25Mg", "quadrupole_coupling_size_MHz": 0.623, "highest_NQR_line_MHz": 0.187}, "Mg3": {"Vzz_1e21_V_per_m2": -0.21, "asymmetry": 0.94, "isotope": "25Mg", "quadrupole_coupling_size_MHz": 1.0, "highest_NQR_line_MHz": 0.267}, "Mg4": {"Vzz_1e21_V_per_m2": 0.035, "asymmetry": 0.73, "isotope": "25Mg", "quadrupole_coupling_size_MHz": 0.167, "highest_NQR_line_MHz": 0.046}, "Mg5": {"Vzz_1e21_V_per_m2": 0.053, "asymmetry": 0.02, "isotope": "25Mg", "quadrupole_coupling_size_MHz": 0.255, "highest_NQR_line_MHz": 0.077}, "Mg6": {"Vzz_1e21_V_per_m2": 0.126, "asymmetry": 0.58, "isotope": "25Mg", "quadrupole_coupling_size_MHz": 0.608, "highest_NQR_line_MHz": 0.172}, "Mg7": {"Vzz_1e21_V_per_m2": 0.062, "asymmetry": 0.25, "isotope": "25Mg", "quadrupole_coupling_size_MHz": 0.297, "highest_NQR_line_MHz": 0.088}, "Mg8": {"Vzz_1e21_V_per_m2": 0.039, "asymmetry": 0.24, "isotope": "25Mg", "quadrupole_coupling_size_MHz": 0.186, "highest_NQR_line_MHz": 0.055}, "Zn": {"Vzz_1e21_V_per_m2": -0.044, "asymmetry": 0.0, "Vzz_axis": "along c (towards a neighbouring O)", "isotope": "67Zn", "quadrupole_coupling_size_MHz": 0.129, "highest_NQR_line_MHz": 0.039}, "Ni": {"Vzz_1e21_V_per_m2": 0.104, "asymmetry": 0.0, "isotope": "61Ni", "quadrupole_coupling_size_MHz": 0.407, "highest_NQR_line_MHz": 0.203}, "O1": {"Vzz_1e21_V_per_m2": 1.78, "asymmetry": 0.0, "isotope": "17O", "quadrupole_coupling_size_MHz": 1.1, "highest_NQR_line_MHz": 0.331}, "O2": {"Vzz_1e21_V_per_m2": 2.42, "asymmetry": 0.0, "isotope": "17O", "quadrupole_coupling_size_MHz": 1.5, "highest_NQR_line_MHz": 0.45}, "O3": {"Vzz_1e21_V_per_m2": 0.047, "asymmetry": 0.68, "isotope": "17O", "quadrupole_coupling_size_MHz": 0.029, "highest_NQR_line_MHz": 0.008}, "O4": {"Vzz_1e21_V_per_m2": -0.041, "asymmetry": 0.82, "isotope": "17O", "quadrupole_coupling_size_MHz": 0.025, "highest_NQR_line_MHz": 0.007}, "O5": {"Vzz_1e21_V_per_m2": 1.81, "asymmetry": 0.03, "isotope": "17O", "quadrupole_coupling_size_MHz": 1.12, "highest_NQR_line_MHz": 0.336}, "O6": {"Vzz_1e21_V_per_m2": 0.035, "asymmetry": 0.05, "isotope": "17O", "quadrupole_coupling_size_MHz": 0.021, "highest_NQR_line_MHz": 0.006}, "O7": {"Vzz_1e21_V_per_m2": 2.45, "asymmetry": 0.01, "isotope": "17O", "quadrupole_coupling_size_MHz": 1.51, "highest_NQR_line_MHz": 0.454}, "O8": {"Vzz_1e21_V_per_m2": 0.051, "asymmetry": 0.99, "isotope": "17O", "quadrupole_coupling_size_MHz": 0.032, "highest_NQR_line_MHz": 0.008}}}, "structure": {"cell": {"a": 8.411, "c": 8.411}, "sites": [["Mg", "1a", 0, 0, 0], ["Mg", "1c", 0.5, 0.5, 0], ["Mg", "2e", 0, 0.5, 0.5], ["Mg", "2f", 0, 0.5, 0], ["Mg", "4j", 0.2501, 0.2501, 0], ["Mg", "4k", 0.2505, 0.2505, 0.5], ["Mg", "8s", 0.25, 0, 0.2502], ["Mg", "8t", 0.2505, 0.5, 0.2506], ["Zn", "1b", 0, 0, 0.5], ["Ni", "1d", 0.5, 0.5, 0.5], ["O", "2g", 0, 0, 0.2472], ["O", "2h", 0.5, 0.5, 0.2488], ["O", "4i", 0, 0.5, 0.25], ["O", "4l", 0.2502, 0, 0], ["O", "4m", 0.253, 0, 0.5], ["O", "4n", 0.2502, 0.5, 0], ["O", "4o", 0.249, 0.5, 0.5], ["O", "8r", 0.25, 0.25, 0.2504]], "relaxed_in": "r²SCAN+U (U = 2.4 eV on Ni)", "starting_structure": "a calculated one from the Materials Project"}, "ground_state": {"method": "r²SCAN+U", "program": "our DFT code", "energy_above_hull_meV_per_atom": 4, "magnetic_order": "ferromagnetic", "kind_of_order_is_decided_in_this_method": false}, "notes_on_the_results": {"notes": ["Where the asymmetry is near 1, Vzz's sign and axis say little.", "The remaining notes are on the crystal's structure and ground state.", "The magnetic order is undecided, since the lowest states are too close to rank with confidence. The spins lie 8.4 Å or more apart and hardly couple, so they would be paramagnetic at all but the lowest temperatures.", "The gap depends on the order: in r²SCAN+U and on the same k-points, another state, with opposed spins and no net moment, has a gap that is 0.07 eV wider."]}, "run_times": {"this_property": ["Our DFT code, r²SCAN+U single point with electric field gradients (64 atoms, 96 k-points, spin-polarised): 69 s on 16 vCPUs (Intel Xeon)."]}}